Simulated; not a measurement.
{"formula": "C18H10BF2N3", "space_group": "P-1", "property": "relaxed structure and formation energy", "method": {"name": "r²SCAN+rVV10", "program": "dft", "known_error": "On molecular and organic crystals with hydrogen in our tests, none with a Hubbard U, it put 14 formation energies 0.1 eV per atom below their measured enthalpies, and made volumes 5% too small, on average. Its competing phases and elements may have used any of our builds. Put on one zero, their energies agreed within 0.13 meV per atom in nine of ten, but about one magnetic run in fifty ended in another state."}, "notes": ["The hull is built from a list of measured and predicted phases of these elements, in the same method. Most of those were relaxed by a learned potential and then loosely by DFT, which in a few left the potential's cell as it was.", "The formation energy leaves out zero-point energy, which matters with so much hydrogen.", "The cohesive energy is relative to free atoms, and not to free molecules.", "An organic compound can lie far above the hull and still keep, since its bonds change only over high barriers.", "The groups are judged by their atoms' distances, and leave out bonds to metals.", "A label such as C1 counts that element's sites, in the structure's order.", "The formation energy is relative to graphite, H₂ molecules, α-rhombohedral B, N₂ molecules and F₂ molecules.", "Our list of phases has no other structure of this formula, so none was compared."], "caution": "Some of these results are doubtful; see the notes after them.", "structure": {"cell": {"a": 7.17, "b": 9.019, "c": 11.394, "alpha": 80.47, "beta": 71.76, "gamma": 68.66}, "sites": [["C", "2i", 0.1956, 0.3342, 0.0383], ["C", "2i", 0.2107, 0.2753, 0.9295], ["C", "2i", 0.2064, 0.2389, 0.1489], ["C", "2i", 0.2359, 0.6244, 0.6271], ["C", "2i", 0.236, 0.4979, 0.5707], ["C", "2i", 0.2287, 0.08, 0.1479], ["C", "2i", 0.237, 0.113, 0.9253], ["C", "2i", 0.2437, 0.7637, 0.5583], ["C", "2i", 0.2415, 0.0234, 0.0373], ["C", "2i", 0.2469, 0.5172, 0.4472], ["C", "2i", 0.2464, 0.9416, 0.2358], ["C", "2i", 0.2511, 0.7797, 0.4326], ["C", "2i", 0.2495, 0.9255, 0.3592], ["C", "2i", 0.2545, 0.0521, 0.4142], ["C", "2i", 0.2651, 0.0279, 0.8232], ["C", "2i", 0.2661, 0.8611, 0.0541], ["C", "2i", 0.2965, 0.8662, 0.8398], ["C", "2i", 0.296, 0.7784, 0.9551], ["H", "2i", 0.1783, 0.4584, 0.039], ["H", "2i", 0.2036, 0.3544, 0.8472], ["H", "2i", 0.1999, 0.2914, 0.2296], ["H", "2i", 0.2275, 0.3866, 0.6204], ["H", "2i", 0.2308, 0.6124, 0.7241], ["H", "2i", 0.2424, 0.8644, 0.599], ["H", "2i", 0.2511, 0.4226, 0.3982], ["H", "2i", 0.2658, 0.0886, 0.7325], ["H", "2i", 0.3288, 0.8003, 0.7606], ["H", "2i", 0.3254, 0.6514, 0.9613], ["B", "2i", 0.2783, 0.6488, 0.2376], ["N", "2i", 0.2549, 0.6537, 0.3792], ["N", "2i", 0.2608, 0.1535, 0.4623], ["N", "2i", 0.2638, 0.8146, 0.1779], ["F", "2i", 0.1201, 0.6021, 0.2261], ["F", "2i", 0.4701, 0.5352, 0.1867]], "relaxed_in": "r²SCAN+rVV10", "before_relaxation": {"source": "a measured one from the Crystallography Open Database", "space_group": "P-1", "cell": {"a": 7.484, "b": 9.155, "c": 11.563, "alpha": 79.78, "beta": 71.78, "gamma": 67.83}, "sites": [["C", "2i", 0.2054, 0.3234, 0.0387], ["C", "2i", 0.2159, 0.2675, 0.9332], ["C", "2i", 0.2173, 0.228, 0.1478], ["C", "2i", 0.2345, 0.6217, 0.6237], ["C", "2i", 0.2347, 0.4983, 0.5696], ["C", "2i", 0.237, 0.0723, 0.1475], ["C", "2i", 0.2388, 0.1085, 0.9293], ["C", "2i", 0.2445, 0.7581, 0.5555], ["C", "2i", 0.246, 0.0179, 0.0393], ["C", "2i", 0.2469, 0.5159, 0.448], ["C", "2i", 0.2524, 0.9339, 0.2355], ["C", "2i", 0.2526, 0.7742, 0.4309], ["C", "2i", 0.2536, 0.9177, 0.357], ["C", "2i", 0.2552, 0.0452, 0.4111], ["C", "2i", 0.2585, 0.0262, 0.8302], ["C", "2i", 0.2656, 0.8583, 0.0561], ["C", "2i", 0.2831, 0.8689, 0.8472], ["C", "2i", 0.286, 0.7796, 0.9604], ["H", "2i", 0.1896, 0.4293, 0.038], ["H", "2i", 0.2078, 0.3355, 0.8635], ["H", "2i", 0.2121, 0.2686, 0.2175], ["H", "2i", 0.2266, 0.4054, 0.6152], ["H", "2i", 0.2276, 0.6119, 0.7063], ["H", "2i", 0.246, 0.8405, 0.5916], ["H", "2i", 0.2488, 0.4327, 0.4111], ["H", "2i", 0.2546, 0.0792, 0.7541], ["H", "2i", 0.2989, 0.8173, 0.7804], ["H", "2i", 0.301, 0.673, 0.9691], ["B", "2i", 0.2796, 0.6463, 0.2388], ["N", "2i", 0.2564, 0.6506, 0.379], ["N", "2i", 0.2569, 0.1454, 0.4566], ["N", "2i", 0.2654, 0.81, 0.1793], ["F", "2i", 0.1303, 0.6012, 0.228], ["F", "2i", 0.4648, 0.5347, 0.1909]]}}, "values": {"formation_energy_eV_per_atom": -0.223, "energy_above_hull_meV_per_atom": 219, "cohesive_energy_eV_per_atom": 5.65, "band_gap_eV": 1.51, "gap_is_direct": true, "least_direct_gap_eV": 1.51, "density_g_per_cm3": 1.62, "volume_Å3_per_atom": 9.57, "magnetic_order": "none", "covalent_groups_of_non_metals_per_formula_unit": {"C18H10BF2N3": 1}, "dimensions_of_bonding": 0, "is_polar": false, "nearest_neighbours_Å": {"C–H": 1.08, "C–N": 1.16, "C–C": 1.37, "B–F": 1.39}, "neighbours": {"C1, C2, C3, C4, C5, C8, C15, C17 and C18": "1 H at 1.08 to 1.09 Å and 2 C at 1.37 to 1.42 Å (C–C–C 117 to 124°)", "C6, C7, C9 and C13": "3 C at 1.38 to 1.46 Å", "C10": "1 H at 1.08 Å, 1 N at 1.35 Å and 1 C at 1.37 Å (N–C–C 122°)", "C11, C12 and C16": "1 N at 1.36 to 1.40 Å and 2 C at 1.37 to 1.46 Å", "C14": "1 N at 1.16 Å and 1 C at 1.41 Å (N–C–C 178°)", "H1, H2, H3, H4, H5, H6, H7, H8, H9 and H10": "1 C at 1.08 to 1.09 Å", "B": "2 F at 1.39 and 1.40 Å and 2 N at 1.52 and 1.58 Å", "N1 and N3": "2 C at 1.35 to 1.40 Å and 1 B at 1.52 to 1.58 Å", "N2": "1 C at 1.16 Å", "F1 and F2": "1 B at 1.39 to 1.40 Å"}, "lowest_mixture_of_other_formulas": [{"formula": "C", "share_of_atoms": 0.515}, {"formula": "NH4F", "space_group": "P-43m", "share_of_atoms": 0.353, "formation_energy_eV_per_atom": -0.962, "structure_is_from": "our own calculations"}, {"formula": "CH4", "space_group": "I-43m", "share_of_atoms": 0.073, "formation_energy_eV_per_atom": -0.258, "structure_is_from": "the Materials Project"}, {"formula": "BN", "space_group": "P6_3/mmc", "share_of_atoms": 0.059, "formation_energy_eV_per_atom": -1.409, "structure_is_from": "the Materials Project"}], "energy_above_that_mixture_meV_per_atom": 219}, "measured": ["Measured at an unlisted temperature: a = 7.484 Å, b = 9.155 Å, c = 11.563 Å, α = 79.78°, β = 71.78° and γ = 67.83° (Cheng et al., Organic letters, 2015; COD 1518624). The relaxed volume is 6.4% smaller. In the measured cell, the relaxed fractional coordinates put every atom but H within 0.13 Å of its measured place, and every H within 0.29 Å. A measured place of H is often rough, above all where it was found with X-rays, which hardly see H and put it too near the atom that it is bonded to."], "notes_on_the_results": {"notes": ["DFT reaches this structure both by itself and after a learned potential has taken the relaxation's first steps. No distortion of lower symmetry was looked for, except any that an order of spins or orbitals brings, so the crystal may be unstable against one.", "Its volume ends 6% smaller than in the measured structure from which it began. The calculation leaves out thermal and zero-point expansion.", "The strongest bonds, judged by their lengths, form separate C₁₈H₁₀BN₃F₂ groups, and the shortest contact between those is H–H at 2.05 Å. Between atoms other than H it is C–F at 3.13 Å.", "The NH₄F in the mixture lies 11 meV per atom below a measured form, which is in space group P6_3mc (COD 2107259).", "No moments survive from a start with parallel spins.", "The band gap is direct, at the zone-boundary point k = (0.5, 0.5, 0.5). The valence bands are as high at a point near k = (0.56, 0.29, 0.32), to within 0.01 eV. Here k is in the reciprocal axes of the conventional cell.", "In our tests on crystals of molecules, so narrow a gap in r²SCAN+rVV10 was typically 25 to 40% narrower than HSE06's, which may itself be too narrow."]}, "run_times": {"relaxation_and_ground_state": ["The learned potential PET-MAD, first guess at the structure, which DFT may not use (68 atoms): 28 s on 4 vCPUs (Intel Xeon).", "r²SCAN+rVV10 single point, 2 runs (68 atoms, 18 k-points, spin-polarised): 23 to 24 s each on 16 vCPUs (Intel Xeon).", "r²SCAN+rVV10 relaxation, 5 runs (68 atoms): from 17 s (18 k-points, 2 steps) to 32 s (18 k-points, 14 steps) on 16 vCPUs, summing to 1.9 min.", "r²SCAN+rVV10 single point with band energies, 3 runs (68 atoms, 18 k-points): from 14 s (bands at 15 k-points) to 49 s (bands at 66 k-points) on 16 vCPUs, summing to 1.9 min.", "Together these used 75 vCPU-minutes."]}}